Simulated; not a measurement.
{"formula": "MnCoGa", "space_group": "I4mm", "property": "surface energy and work function", "of": {"face": "(1 0 1)", "terminations": ["Co, with Ga at 0.98 Å beneath it as cut", "Mn, with Ga at 0.91 Å beneath it as cut"]}, "method": {"name": "r²SCAN on a slab", "program": "dft", "known_error": "In our r²SCAN tests on four faces of Fe and Ni, work functions were 0.25 to 1.0 eV too low, and Fe's mean surface energy matched measurement; other magnets' are untested."}, "notes": ["The slab was started in the crystal's magnetic order, and no other was tried at the face.", "The surface stress is rough: in our test on one face of a metal, it went from 0.8 to 1.9 N/m with the mesh and the thickness.", "The moments are sizes, for each element's outermost atoms, however deep those lie. Each is within a sphere whose radius is about 0.4 of its atom's shortest bond, so a change in that bond at the face changes the value by that alone.", "The cut breaks 22.3 Mn–Co (2.53 to 2.81 Å), 14.9 Co–Ga (2.51 Å), 14.9 Mn–Ga (2.63 Å) and 7.4 Mn–Mn (3.04 Å) bonds per nm², for the two new faces together.", "The slab's two sides differ, so its energy and stress are their means, and any pair of numbers is in the order of the terminations.", "The slab is bare and stoichiometric. A learned potential (PET-OMat) chose its cut and starting positions, from which r²SCAN relaxed it, with its middle held. A reconstruction may have been missed, and no other thickness was tried.", "The remaining notes are on the crystal's structure and ground state.", "r²SCAN can give a metal moments that are too large, or that the real one lacks, and can choose the wrong order.", "r²SCAN's large moments on Mn made several metals' volumes over 5% too large in our tests."], "values": {"mean_surface_energy_J_per_m2": 1.91, "work_function_eV": [4.05, 3.87], "mean_tensile_surface_stress_averaged_over_directions_N_per_m": 2.0, "outer_atoms_move_out_from_slab_middle_A": [{"Co": -0.19}, {"Mn": -0.08}], "moment_within_spheres_of_topmost_atoms_μB": [{"Co": 1.8, "Mn": 3.28}, {"Co": 1.49, "Mn": 3.87}], "their_moment_within_spheres_in_the_crystal_μB": [{"Co": 1.58, "Mn": 3.54}, {"Co": 1.58, "Mn": 3.54}]}, "structure": {"cell": {"a": 3.045, "c": 8.286}, "sites": [["Mn", "2a", 0, 0, 0], ["Co", "2a", 0, 0, 0.3393], ["Ga", "2a", 0, 0, 0.6824]], "relaxed_in": "r²SCAN", "starting_structure": "a calculated one from the Alexandria database", "slab": {"atoms": 12, "thickness_A": 11.4, "surface_cell": {"a": 3.04, "b": 4.67, "gamma": 109.0}}}, "ground_state": {"method": "r²SCAN", "program": "dft", "energy_above_hull_meV_per_atom": 0, "magnetic_order": "ferromagnetic"}, "notes_on_the_results": {"notes": ["Another cut of this face gives 1.99 J/m², as the mean of its two sides."]}, "run_times": {"this_property": ["The learned potential PET-OMat, first guess at the structure, which DFT may not use (3 atoms): 11 s on 4 vCPUs (Intel Xeon).", "The learned potential PET-OMat, screening and relaxations of candidate slabs, 3 runs (at most 96 atoms): from 19 s (1 face) to 79 s (12 faces) on 16 vCPUs, summing to 2.1 min.", "r²SCAN relaxation in a fixed cell (15 atoms, 81 k-points, spin-polarised, cell with vacuum, 5 steps): 4.4 min on 4 vCPUs (Intel Xeon Platinum 8488C).", "r²SCAN single point, 3 runs (spin-polarised): from 57 s (3 atoms, 5,184 k-points) to 5.2 min (15 atoms, 169 k-points, cell with vacuum) on 4 vCPUs (Intel Xeon), summing to 7.3 min.", "r²SCAN relaxation in a fixed cell, 3 runs (spin-polarised, cell with vacuum): from 27 s (12 atoms, 144 k-points, 4 steps) to 70 s (24 atoms, 60 k-points, 5 steps) on 16 vCPUs, summing to 2.7 min.", "r²SCAN single point, 4 runs (spin-polarised): from 36 s to 1.9 min (both of those: 12 atoms, 324 k-points, cell with vacuum) on 16 vCPUs, summing to 4.5 min.", "r²SCAN single point (3 atoms, 7,452 k-points, spin-polarised): 2.9 min on 4 vCPUs (Intel Xeon).", "Together these used 3.5 vCPU-hours.", "These runs were for 4 cuts of its faces together."]}}